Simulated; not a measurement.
{"formula": "SrCdAsH", "space_group": "P6_3mc", "property": "lattice thermal conductivity", "of": {"temperature_K": 600}, "method": {"name": "the phonons' Boltzmann equation with three-phonon, four-phonon and isotope scattering, and wave-like tunnelling between branches, on forces from r²SCAN", "program": "The DFT code, phono3py 4.13 and FourPhonon 1.3, with our own scripts for the force constants", "known_error": "In our tests near 300 K, some in PBEsol, crystals that were too anharmonic for this method or had imaginary modes came out at 0.3 to 4 times the measured value."}, "notes": ["The crystal is taken as perfectly ordered, and any mixing of its elements on one kind of site, as in a solid solution, would usually lower the conductivity, and greatly if their masses differ widely.", "Wavevectors q are in the reciprocal axes of the conventional cell.", "The remaining notes are on the crystal's structure and ground state.", "The gap in r²SCAN is typically 20 to 30% too narrow, by our tests."], "caution": "Some of these results are doubtful; see the notes after them.", "values": {"conductivity_W_per_m_K": null}, "structure": {"cell": {"a": 4.447, "c": 10.368}, "sites": [["Sr", "2b", "1/3", "2/3", 0], ["Cd", "2a", 0, 0, 0.2443], ["As", "2b", "1/3", "2/3", 0.321], ["H", "2a", 0, 0, 0.0629]], "relaxed_in": "r²SCAN", "starting_structure": "a calculated one from the Alexandria database"}, "ground_state": {"method": "r²SCAN", "program": "dft", "energy_above_hull_meV_per_atom": 0, "magnetic_order": "none"}, "notes_on_the_results": {"notes": ["The conductivity isn't settled, since in displacements as large as thermal motion's at 600 K the cubic forces are 32.6% of the harmonic ones, and we trust force constants of the lattice at rest only up to 30%. Its phonons' widths are on average 6.6% of their frequencies. The fitted force constants give no imaginary phonon.", "The solution itself came to 1.51 W/(m K), as a mean over directions. That and the figures below may be far off, and count as no values. In our tests, crystals that were too anharmonic mostly came out at 0.4 to 0.9 times their measured conductivities, but CuI at 4 times. The force constants were fitted to the forces in 108 randomly displaced supercells, with Born charges found by perturbation theory with r²SCAN.", "By direction, the solution came to 1.70 W/(m K) in the plane of a and b, and 1.13 along c.", "The heat capacity is 1.72 MJ/(m³ K). In displacements as large as classical thermal motion's, the cubic forces are 33% of the harmonic ones. The strongest bonds set that figure, which says little of a loosely held atom. Over all the modes, most of which carry little heat, the phonons' widths are on average 6.6% of their frequencies, and would be 2.4% without four-phonon scattering. Four-phonon collisions make 13% of the scattering of those that carry the heat.", "Half of the heat is carried by phonons below 47 cm⁻¹, and nine tenths below 105, in a spectrum that reaches 1275 and whose widest gap runs from 696 to 1184. Half is carried by free paths of over 15 nm, in modes that hold 1.0% of the heat capacity. Half is carried by phonons that are faster than 2.3 km/s, and half by those that live longer than 5.6 ps. These medians follow whichever modes still carry the heat, so more scattering can raise them.", "By frequency, in steps of 20 cm⁻¹ from zero, the shares of the heat are 15, 26, 25, 19, 3 and 8%, with 4% above 120. By branch, counted from the lowest at each wavevector, the first 6 carry 21, 21, 25, 6, 10 and 4%, and the other 18 together 13%.", "These are the 8 modes with the largest shares of the heat on this mesh of 1,575 wavevectors, each with its number of equivalent wavevectors, its frequency, speed and lifetime, and their joint share: branch 3 at q = (1/15, 0, 0), ×6, 25 cm⁻¹, 4.2 km/s, 36 ps, 7.9%; branch 2 at q = (1/15, 0, 0), ×6, 15 cm⁻¹, 2.5 km/s, 49 ps, 3.7%; branch 2 at q = (1/15, 0, 1/7), ×12, 19 cm⁻¹, 2.5 km/s, 29 ps, 3.5%; branch 3 at q = (1/15, 0, 1/7), ×12, 31 cm⁻¹, 4.1 km/s, 9.3 ps, 3.1%; branch 1 at q = (1/15, 0, 1/7), ×12, 17 cm⁻¹, 2.3 km/s, 24 ps, 2.5%; branch 3 at q = (1/15, 1/15, 1/7), ×12, 46 cm⁻¹, 3.9 km/s, 8.7 ps, 2.1%; branch 1 at q = (1/15, 0, 0), ×6, 15 cm⁻¹, 2.6 km/s, 24 ps, 1.9%; branch 3 at q = (1/15, 0, 2/7), ×12, 42 cm⁻¹, 3.7 km/s, 8.4 ps, 1.8%. The modes nearest Γ also stand for the longer waves that the mesh misses, so their shares, and those of the lowest frequencies, depend on the mesh.", "It would be 29% higher without four-phonon scattering, the same with one isotope of each element, and 1% lower by relaxation times, which treat every collision as resisting the flow. The rise without four-phonon scattering is more than those collisions' share suggests, partly since it rests on modes with little other scattering, which are sampled coarsely. Tunnelling between modes gives 8% of it, or 0.12 W/(m K), which is left out of the shares of the heat above. Our own correction for the longest sound waves, which phono3py's mesh samples poorly, gives 11% of the conductivity. In grains of 100 nm, whose walls scatter every phonon, it is 1.19 W/(m K), or 79% as much. That includes 0.12 W/(m K) of tunnelling, which was calculated again with the walls' scattering added to the modes' widths. Of the heat in those grains, tunnelling aside, half is carried below 55 cm⁻¹ and nine tenths below 109, and the lowest three branches carry 60%. With tunnelling, the conductivity within such a grain is 1.34 W/(m K) along a, 1.34 along b and 0.90 along c. Tunnelling isn't calculated again for the mean values without four-phonon scattering and with one isotope of each element, but is held at 0.12 W/(m K).", "By the fitted force constants, the lowest optical mode at Γ is 58 cm⁻¹, moving the atoms mostly perpendicular to c, with 59% of its kinetic energy on Cd, 29% on As and 12% on Sr; and the lowest mode of the waves that double the cell, at A, is 39 cm⁻¹, moving the atoms mostly perpendicular to c, with 46% of its kinetic energy on Cd, 27% on As and 26% on Sr. Under 40 cm⁻¹ the fit can be off by tens of cm⁻¹, and can hide a weak instability. A mode can be low because its atoms are heavy, so these shares needn't show which atom is held most loosely.", "At 600 K its phonons are strongly damped. Heat then also shifts their frequencies, which is left out, and can change the value by a third or more. The widths and the four-phonon share may be too high, and the conductivity too low, since the crystal has stiff bonds, with phonons up to 1275 cm⁻¹, and where such bonds swing, as in a molecular ion, this method can overstate four-phonon scattering. Hydrogen's zero-point motion is large, and its effect on the force constants is left out. In our test, r²SCAN gave LiH 1.5 times its measured conductivity, and NaH 3 times a pressed pellet's.", "A separate calculation of its harmonic spectrum, by frozen waves, found no imaginary mode at its own wavevectors."]}, "run_times": {"this_property": ["Drawing of randomly displaced supercells: 1 s on 4 vCPUs (Intel Xeon).", "r²SCAN single point, 64 runs: from 6 s (40 atoms, 8 k-points) to 30 s (32 atoms, 16 k-points) on 16 vCPUs, summing to 12 min.", "r²SCAN single point, 48 runs: from 28 s (24 atoms, 16 k-points) to 75 s (32 atoms, 12 k-points) on 4 vCPUs (Intel Xeon), summing to 35 min.", "r²SCAN DFPT permittivity and Born charges with their ground state (8 atoms, 108 k-points, 256-point k-mesh for the density and further k-points of its own for the field's response): 3.1 min on 4 vCPUs (Intel Xeon).", "phono3py and FourPhonon, phonon Boltzmann transport with three-phonon scattering and randomly sampled four-phonon processes, after a fit of force constants to given forces (8 atoms, 1,575 three-phonon q-points): 2.9 min on 16 vCPUs (AMD EPYC).", "Together these used 6.4 vCPU-hours."]}}